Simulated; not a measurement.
{"formula": "Cr2ZrO8", "space_group": "Pmn2_1", "property": "electric field gradients and quadrupole couplings", "method": {"name": "r²SCAN", "program": "dft", "known_error": "In our tests on 74 crystals, 83 quadrupole couplings of various elements lay typically 10% from the measured ones, and within 25% four times in five, though small ones can be far off."}, "notes": ["The gradients are for atoms at rest. Vzz is the tensor's principal value of largest size. A coupling is the size of eQVzz/h, for the isotope's tabulated quadrupole moment Q (Stone, IAEA, INDC(NDS)-0833, 2021). A site's number counts its element's sites in the structure's order.", "The remaining notes are on the crystal's structure and ground state.", "In a chromate or an alkali metal's vanadate, the gap in r²SCAN can be too wide, as four were by 15 to 23% in our tests."], "caution": "Some of these results are doubtful; see the notes after them.", "values": {"sites": {"Cr1": {"Vzz_1e21_V_per_m2": -1.74, "asymmetry": 0.74, "isotope": "53Cr", "quadrupole_coupling_size_MHz": 6.29, "highest_NQR_line_MHz": 3.42}, "Cr2": {"Vzz_1e21_V_per_m2": -0.35, "asymmetry": 0.67, "isotope": "53Cr", "quadrupole_coupling_size_MHz": 1.27, "highest_NQR_line_MHz": 0.68}, "Zr": {"Vzz_1e21_V_per_m2": 1.1, "asymmetry": 0.42, "isotope": "91Zr", "quadrupole_coupling_size_MHz": 4.69, "highest_NQR_line_MHz": 1.36}, "O1": {"Vzz_1e21_V_per_m2": 4.41, "asymmetry": 0.91, "Vzz_axis": "towards a neighbouring Cr", "isotope": "17O", "quadrupole_coupling_size_MHz": 2.73, "highest_NQR_line_MHz": 0.733}, "O2": {"Vzz_1e21_V_per_m2": 1.06, "asymmetry": 0.55, "Vzz_axis": "towards a neighbouring Cr", "isotope": "17O", "quadrupole_coupling_size_MHz": 0.658, "highest_NQR_line_MHz": 0.187}, "O3": {"Vzz_1e21_V_per_m2": 4.55, "asymmetry": 0.67, "Vzz_axis": "towards a neighbouring Cr", "isotope": "17O", "quadrupole_coupling_size_MHz": 2.81, "highest_NQR_line_MHz": 0.787}, "O4": {"Vzz_1e21_V_per_m2": 0.83, "asymmetry": 0.13, "Vzz_axis": "towards a neighbouring Cr", "isotope": "17O", "quadrupole_coupling_size_MHz": 0.513, "highest_NQR_line_MHz": 0.153}, "O5": {"Vzz_1e21_V_per_m2": 4.49, "asymmetry": 0.83, "Vzz_axis": "towards a neighbouring Cr", "isotope": "17O", "quadrupole_coupling_size_MHz": 2.78, "highest_NQR_line_MHz": 0.756}, "O6": {"Vzz_1e21_V_per_m2": 4.33, "asymmetry": 0.76, "Vzz_axis": "towards a neighbouring Cr", "isotope": "17O", "quadrupole_coupling_size_MHz": 2.68, "highest_NQR_line_MHz": 0.738}}}, "structure": {"cell": {"a": 5.68, "b": 7.622, "c": 8.814}, "sites": [["Cr", "2a", 0, 0.0369, 0], ["Cr", "2a", 0, 0.5852, 0.3233], ["Zr", "2a", 0, 0.2459, 0.6178], ["O", "2a", 0, 0.1021, 0.8203], ["O", "2a", 0, 0.1996, 0.1077], ["O", "2a", 0, 0.4018, 0.4266], ["O", "2a", 0, 0.7477, 0.4317], ["O", "4b", 0.2377, 0.9144, 0.0341], ["O", "4b", 0.2401, 0.5943, 0.2154]], "relaxed_in": "r²SCAN", "starting_structure": "a guess, made by putting other elements into another crystal's structure, and relaxing or resizing it with learned potentials"}, "ground_state": {"method": "r²SCAN", "program": "dft", "energy_above_hull_meV_per_atom": 0, "magnetic_order": "none"}, "notes_on_the_results": {"notes": ["By Löwdin's projections, O1's p orbital along the axis of Vzz holds 1.51 electrons, and the two across it 1.64 each on average; O3's p orbital along the axis of Vzz holds 1.51 electrons, and the two across it 1.64 each on average; O5's p orbital along the axis of Vzz holds 1.51 electrons, and the two across it 1.64 each on average. These counts move charge from anions to cations, so they compare only between sites with like neighbours, and to about 0.03 electron. In our tests an imbalance of under 0.2 electron followed the gradient poorly.", "Where the asymmetry is near 1, Vzz's sign and axis say little."]}, "run_times": {"this_property": ["r²SCAN single point with electric field gradients (22 atoms, 120 k-points): 20 s on 16 vCPUs (AMD EPYC).", "r²SCAN single point (22 atoms, 120 k-points): 27 s on 16 vCPUs (AMD EPYC).", "Together these used 13 vCPU-minutes."]}}